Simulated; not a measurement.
{"formula": "Li2Mg2(SO4)3", "space_group": "Pbcn", "property": "point defect", "of": {"defect": "Li on Mg's site"}, "method": {"name": "DD-RSH-CAM supercell at one k-point, with the atoms held where r²SCAN left them after a search in PBEsol, and corrected for its size", "program": "VASP 6.6.1, with our DFT code for the band gap and the permittivities, and pydefect 0.10.1 for the correction"}, "notes": ["Charges from +1 to −1 were calculated, in a supercell of 76 atoms whose images lie 8.6 Å apart. There, at one mean-value k-point, away from Γ, VASP relaxed nine defect structures with PBEsol, and then, with r²SCAN, the best at each charge that the defect held. A relaxation stops, often at its first step in the second functional, once it is predicted to gain under 4 meV more in the first or 8 meV in the second, and that gain is counted. One that runs out of steps may have up to 50 meV left. The size correction (after Kumagai and Oba) uses a static permittivity of 5.2 to 5.5 by axis.", "Only the nearest neighbours are listed, so longer bonds may be left out.", "In our tests on nine oxides of Zn, Cd or main-group metals, DD-RSH-CAM's gap was always wider than the measured one, by 0.7 eV on average. So this gap may be too wide, and levels may lie nearer one edge or both than is given.", "The remaining notes are on the crystal's structure and ground state.", "The gap in r²SCAN is typically 20 to 30% too narrow, by our tests."], "caution": "Some of these results are doubtful; see the notes after them.", "values": {"host_band_gap_eV": 11.05, "stable_charges": [0, -1], "further_charges_may_be_stable": true, "transition_levels": [{"charges": "0/-1", "above_valence_band_eV": 3.06, "below_conduction_band_eV": 7.98}]}, "structure": {"cell": {"a": 12.143, "b": 8.56, "c": 8.707}, "sites": [["Li", "8d", 0.1808, 0.2146, 0.2233], ["Mg", "8d", 0.1106, 0.2542, 0.5417], ["S", "4c", 0, 0.4528, 0.25], ["S", "8d", 0.1484, 0.1049, 0.8953], ["O", "8d", 0.0353, 0.1483, 0.9305], ["O", "8d", 0.0629, 0.4535, 0.6412], ["O", "8d", 0.0786, 0.3491, 0.332], ["O", "8d", 0.16, 0.0672, 0.3925], ["O", "8d", 0.1819, 0.1671, 0.7432], ["O", "8d", 0.2226, 0.1697, 0.015]], "relaxed_in": "r²SCAN", "starting_structure": "a measured one from the Crystallography Open Database"}, "ground_state": {"method": "r²SCAN", "program": "our DFT code", "energy_above_hull_meV_per_atom": 0, "magnetic_order": "none"}, "notes_on_the_results": {"notes": ["VASP then ran DD-RSH-CAM on three of the defect's structures and on the perfect cell, with the atoms held. Those are the states that were stable in r²SCAN or might become so, and the hybrid hasn't tested any other charge. The valence-band top is the perfect cell's highest level, moved by r²SCAN's step from its k-point to the true top, and the gap of 11.0 eV is DD-RSH-CAM's by our DFT code. DD-RSH-CAM's share of exact exchange falls from 100% at short range to 43% at long range, which is the inverse of the crystal's electronic permittivity, and is half way between at 0.3 Å.", "As the Fermi level rises through the gap, the defect's charge goes from 0 to −1. (0/−1) lies 3.06 eV above the valence-band top and 7.98 eV below the conduction-band bottom. No positive state was found to be stable in the gap (but no starting structure put a second hole into the first one's distortion).", "Counting from the valence-band top, the study from r²SCAN's energies, in HSE06's gap of 7.8 eV, has (0/−1) at 2.11 eV. That puts (0/−1) 5.66 eV below HSE06's conduction-band bottom. That study's energy at a charge of 0 isn't plain r²SCAN's, whose self-interaction tends to spread a carrier. The trapped hole's energy is taken from its orbital, as calculated in the same structure without that carrier.", "At a charge of −1, it has 6 O at 1.96 to 2.33 Å, where Mg had 6 O at 2.00 to 2.15 Å. At a charge of 0, with one unpaired electron and 77% of the atoms' spin on one O, it has 6 O at 1.96 to 2.33 Å, where Mg had 6 O at 2.00 to 2.15 Å.", "At a charge of 0, DD-RSH-CAM leaves a force of 2.6 eV/Å, net of any in the perfect cell, on an atom, so that state might gain up to some tenths of an eV by relaxing. With self-interaction taken out, the study in r²SCAN traps a hole 2.11 eV from the valence-band top, at a charge of 0. Methods can differ by half an eV or more on such a carrier, even on one structure."], "on_the_method": {"known_error": "This sort of defect wasn't checked systematically, but donors' levels deeper than 0.1 eV were 0.4 eV from measured ones on average, and anion vacancies' 0.2 eV."}}, "run_times": {"this_property": ["Our DFT code, r²SCAN DFPT permittivity and Born charges with their ground state (76 atoms, 18 k-points, further k-points of its own for the field's response): 1.8 min on 16 vCPUs (Intel Xeon).", "Our DFT code, RPA@r²SCAN dielectric matrix at one q-point with its ground state (76 atoms, 1 k-point, 3,775 empty bands, 100 eV screening cutoff): 8.0 min on 16 vCPUs (Intel Xeon).", "Our DFT code, DD-RSH-CAM single point (76 atoms, 8 k-points): 7.5 min on 32 vCPUs (Intel Xeon).", "Our DFT code, r²SCAN single point (76 atoms, 18 k-points): 9 s on 16 vCPUs (AMD EPYC).", "Our DFT code, HSE06 single point (76 atoms, 8 k-points): 5.8 min on 32 vCPUs (Intel Xeon).", "Our DFT code, r²SCAN single point with band energies (76 atoms, 24 k-points, bands at 4 k-points): 12 s on 16 vCPUs (AMD EPYC).", "Our DFT code, r²SCAN DFPT Γ-point phonons, permittivity and Born charges with their ground state (76 atoms, 18 k-points, further k-points of its own for the field's response): 9.7 min on 16 vCPUs (Intel Xeon).", "pydefect, finite-size charge corrections, 20 runs: 2 to 4 s each on 4 vCPUs, summing to 54 s.", "Its runs, timed or not, include those on the perfect crystal, and the semilocal search for the defect's structures."]}}